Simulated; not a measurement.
{"fragment": "cyclo[CH2CHCHCHCHCH]", "formula": "C6H7", "face": "hexagonal MoSi₂(10-11)", "about": "Part of a network of reactions for the thermal atomic layer deposition of MoSi2 on itself. The slab was cut from the crystal at rev-vdW-DF2's lattice (a = 4.612, c = 6.600 Å), and is 6.8 Å thick, with its lowest 45% of atoms held and Si outermost. In rev-vdW-DF2 it had the lowest surface energy, by only 0.7%, of 24 endings of 6 low-index faces that aren't polar, each in its smallest cell, at chemical potentials midway between those of the film's equilibria with its two neighbouring solids. In rev-vdW-DF2's tests of this slab with Cl, CO and an adatom, a finer k-mesh than the energies' moved an energy of adsorption by up to 0.02 eV (1.5%), a wider cell (where the site was the same) by 0.02 eV (1.3%), and more held layers by 0.03 eV (2.0%), where the percentages are of those energies' mean size. The solid MoSi2 of a cycle's reactions is the usual form, against which this one's static energy is +0.028 eV an atom in rev-vdW-DF2. The film is taken to be this form of the crystal, though it may grow in another, or be amorphous.", "method": "Plane-wave PAW DFT. rev-vdW-DF2 made the structures and vibrations, from starts that learned potentials proposed, and r²SCAN+rVV10, optB88-vdW and RPBE are single points on those structures. optB88-vdW is close kin to rev-vdW-DF2, so their agreement shows little, and RPBE has no dispersion, so it binds large fragments too weakly. A star marks what is adsorbed. Each fragment is alone in its cell on a clean face, where a film that grows is crowded and rough. Energies are electronic, with no zero-point energy unless they say so. The slab is Mo18Si42, with its lowest 27 atoms held, in a cell of 1.07 nm² by 22.5 Å, with a dipole correction. Its k-mesh is 2×2 shifted for structures and 3×3 for energies, which are extrapolated from a Gaussian smearing of 0.2 eV. Each energy had a search for lower electronic states. rev-vdW-DF2's also tested for a magnet, and the other methods have spin only where it found one. Free molecules and solids were relaxed in rev-vdW-DF2 too, in cells and meshes of their own, and each method has one cutoff for them and the slab. Atoms count as bonded within 1.22 times the sum of their covalent radii plus 0.1 Å, and hollows of different stacking aren't told apart. Wavenumbers are with the slab held still, so by the reduced mass the stretch of a bond to one of its atoms is too low, by up to about half where that atom is much the lighter.", "search": "The learned potential PET-MAD relaxed 112 starts, which were made by docking it at random sites. It then tried 96 changes to the lowest. Another learned potential relaxed 144 more starts. DFT relaxed 5 of the proposed structures.", "known_errors": ["Against 9 binding energies of H, O and small molecules on Ru, Rh and Ir, derived from measurements, the mean absolute error was 0.33 eV (29% of the mean size) in rev-vdW-DF2, 0.49 (43%) in r²SCAN+rVV10, 0.33 (29%) in optB88-vdW and 0.29 (25%) in RPBE. In rev-vdW-DF2, all of them were too strong. RPBE's error is mostly that of NH₃ and two alkanes, which it binds too weakly or not at all. In rev-vdW-DF2, 7 differences between them of over 0.2 eV (0.61 on average) were 25% off, and 100% had the right sign. So rev-vdW-DF2 missed our pass mark (0.2 eV and 25%, with differences under 50% off and 85% right in sign). Trends between faces are barely tested. No measured case had a halogen, a precursor or a large ligand, or was on Mo or a compound.", "A random 75 early fragments were searched again, about three times as hard and from another seed. In rev-vdW-DF2 that found a state over 0.1 eV lower (3% of a mean formation energy) in 6 of them, by at most 0.8 eV. The larger ones among them had had about 50 to 65 starts on PET-MAD, where later ones have 112."], "first_starts_that_became_something_else_on_PET-MAD": {"[CH]1[CH][CH]2[CH][CH]2[CH2]1*": 3, "cyclo[CCHCHCH2CHCH]* + H*": 1, "cyclo[CCHCH2CHCHCH]* + H*": 1}, "formation_energy_eV": {"reaction": "6 CH4(g) → cyclo[CH2CHCHCHCHCH]* + 8.5 H2(g)", "rev-vdW-DF2": 5.77, "r²SCAN+rVV10": 6.46, "optB88-vdW": 5.75, "RPBE": 7.73, "range": "1.98 eV, 31% of their mean size (0.71 eV without RPBE)", "signs": "agree"}, "in_rev-vdW-DF2": {"bonded": "C to 1 Si (×3)", "bonds_to_the_slab_Å": {"C5–Si(s)": [1.96], "C10–Si(s)": [1.98], "C12–Si(s)": [2.0]}, "own_bonds_Å": {"C1–C3": 1.35, "C3–C5": 1.5, "C5–C7": 1.55, "C7–C10": 1.55, "C1–C12": 1.48, "C10–C12": 1.54}, "bader_charge_e": -1.57, "bader_charges_e": {"C1": -0.03, "C3": -0.06, "C5": -0.57, "C7": 0.04, "C10": -0.54, "C12": -0.52}, "work_function_eV": {"clean": 5.07, "with_it": 4.38}, "largest_move_of_a_slab_atom_Å": 0.39, "poses_and_their_eV_above_it_on_the_structures_mesh": [["C to 1 Si (×3)", 0.0], ["C to 1 Si (×2)", 0.03], ["C to 1 Si (×3)", 0.08], ["C to 1 Si (×2)", 0.13], ["C to 1 Si (×4); C to 1 Mo and 1 Si", 0.43]], "structure_Å": "C1 0.00 0.00 2.04; H2 -0.72 0.77 2.33; C3 1.32 0.25 2.19; H4 1.65 1.21 2.59; C5 2.35 -0.76 1.80; H6 3.27 -0.62 2.39; C7 1.83 -2.20 2.06; H8 2.52 -2.95 1.65; H9 1.86 -2.32 3.16; C10 0.38 -2.49 1.62; H11 -0.06 -3.15 2.38; C12 -0.55 -1.26 1.48; H13 -1.53 -1.47 1.94; Si(s) 2.79 -0.20 -0.02; Si(s) 0.09 -3.62 0.02; Si(s) -1.14 -1.18 -0.43"}, "run_times": ["a search for a fragment's poses with the learned potential PET-MAD (73 atoms): 632 s on 16 vCPUs (Intel Xeon).", "relaxations with a learned potential, and not DFT (73 atoms): 19 s on one shared H100.", "rev-vdW-DF2 relaxation of a slab, 6 runs (60 to 73 atoms): 35 to 202 s each on 16 vCPUs (AMD EPYC, Intel Xeon).", "rev-vdW-DF2 single point on a slab, with a search for lower electronic states, 4 runs (60 to 73 atoms): 17 to 288 s each on 16 vCPUs (AMD EPYC, Intel Xeon).", "r²SCAN+rVV10 single point on a slab, with a search for lower electronic states, 2 runs (60 to 73 atoms): 61 to 145 s each on 16 vCPUs (AMD EPYC, Intel Xeon).", "optB88-vdW single point on a slab, with a search for lower electronic states, 2 runs (60 to 73 atoms): 71 to 101 s each on 16 vCPUs (Intel Xeon).", "RPBE single point on a slab, with a search for lower electronic states, 2 runs (60 to 73 atoms): 22 to 34 s each on 16 vCPUs (AMD EPYC, Intel Xeon).", "rev-vdW-DF2 force constants of an adsorbate by finite differences in the DFT code, 3 runs (73 atoms): 191 to 624 s each on 16 vCPUs (AMD EPYC, Intel Xeon)."]}